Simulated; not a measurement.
{"formula": "Bi2O3", "space_group": "P2_1/c", "property": "point defect", "of": {"defect": "Sn on Bi's site", "site": ["Bi", "4e", 0.2103, 0.5943, 0.0732]}, "method": {"name": "HSE06 supercell at one k-point, with the atoms held where r²SCAN left them after a search in PBEsol, and corrected for its size", "program": "VASP 6.6.1, with our DFT code for the band gap and the permittivities, and pydefect 0.10.1 for the correction"}, "notes": ["Only the nearest neighbours are listed, so longer bonds may be left out.", "In such a compound of Bi, HSE06's gap may be too wide as well as too narrow, and the levels' depths err with it.", "The remaining notes are on the crystal's structure and ground state.", "With spin–orbit coupling a gap in r²SCAN is usually too narrow, so it needn't be nearer the real one than the gap without."], "caution": "The crystal's structure or ground state is in some doubt; see the notes after the results.", "structure": {"cell": {"a": 9.309, "b": 7.342, "c": 10.114, "beta": 102.54}, "sites": [["Bi", "4e", 0.073, 0.1275, 0.1643], ["Bi", "4e", 0.2103, 0.5943, 0.0732], ["Bi", "4e", 0.2909, 0.1152, 0.9335], ["Bi", "4e", 0.4149, 0.5958, 0.8189], ["O", "4e", 0.0712, 0.1324, 0.825], ["O", "4e", 0.2163, 0.5614, 0.5748], ["O", "4e", 0.2217, 0.0466, 0.3434], ["O", "4e", 0.2683, 0.1966, 0.6136], ["O", "4e", 0.3068, 0.6419, 0.2838], ["O", "4e", 0.4187, 0.6481, 0.0304]], "relaxed_in": "r²SCAN", "starting_structure": "a calculated one from the Materials Project"}, "values": {"host_band_gap_eV": 3.34, "stable_charges": [1, -1], "transition_levels": [{"charges": "+1/-1", "above_valence_band_eV": 1.64, "below_conduction_band_eV": 1.7}]}, "ground_state": {"method": "r²SCAN", "program": "our DFT code", "energy_above_hull_meV_per_atom": 10, "magnetic_order": "none"}, "notes_on_the_results": {"notes": ["Charges from +1 to −1 were calculated, in a supercell of 80 atoms whose images lie 11.9 Å apart. There, at one mean-value k-point, away from Γ, VASP relaxed ten defect structures with PBEsol, and then, with r²SCAN, the best at each charge that the defect held. A relaxation stops, often at its first step in the second functional, once it is predicted to gain under 4 meV more in the first or 8 meV in the second, and that gain is counted. One that runs out of steps may have up to 50 meV left. The size correction (after Kumagai and Oba) uses a static permittivity of 22 to 86 by axis. Of three sites it is on the one that is lowest at a charge of −1, by 0.08 and 0.19 eV in PBEsol. Its other charges were started only there, and on another site its levels may differ. Of the four sites that Bi has, only three were calculated.", "VASP then ran HSE06 on four of the defect's structures and on the perfect cell, with the atoms held. Those are the states that were stable in r²SCAN or might become so, and the hybrid hasn't tested any other charge. The valence-band top is the perfect cell's highest level, moved by r²SCAN's step from its k-point to the true top, and the gap of 3.3 eV is HSE06's by our DFT code. These values leave out spin–orbit coupling, which narrows the ground state's gap by 0.24 eV.", "As the Fermi level rises through the gap, the defect's charge goes from +1 to −1. (+1/−1) lies 1.64 eV above the valence-band top and 1.70 eV below the conduction-band bottom. It takes more than one electron at once (negative U), and there the charge 0 lies 0.22 eV higher.", "Counting from the valence-band top, the study from r²SCAN's energies, in the same gap, has (+1/−1) at 1.59 eV.", "At a charge of −1, it has 5 O at 2.13 to 2.63 Å, where Bi had 5 O at 2.11 to 2.57 Å. At a charge of +1, it has 5 O at 2.01 to 2.15 Å, where Bi had 5 O at 2.11 to 2.57 Å, and lies 0.4 Å off the site.", "The remaining notes are on the crystal's structure and ground state.", "The crystal lies 10 meV per atom above another structure of this formula, a measured one (COD 1526458) in space group P2_1/c too but with its atoms arranged differently.", "The ground state's band edges weren't searched for again with spin–orbit coupling, so its gap with that may be too wide.", "Without spin–orbit coupling, a wide gap in r²SCAN of an oxide of Bi is typically within about 10% of the measured edge of absorption."], "on_the_method": {"known_error": "Twenty donors' levels were 0.13 eV from measured ones on average, but the eight deeper than 0.1 eV were 0.3 off and the worst 1.2."}}, "run_times": {"this_property": ["Our DFT code, r²SCAN single point, 2 runs (40 atoms): 8 s (18 k-points) and 15 s (60 k-points) on 16 vCPUs (AMD EPYC).", "Our DFT code, HSE06 single point with band energies (40 atoms, 18 k-points, bands at 3 k-points): 5.5 min on 32 vCPUs (AMD EPYC).", "Our DFT code, r²SCAN single point with band energies (40 atoms, 36 k-points, bands at 4 k-points): 13 s on 16 vCPUs (AMD EPYC).", "Our DFT code, r²SCAN DFPT Γ-point phonons, permittivity and Born charges with their ground state (40 atoms, 24 k-points, further k-points of its own for the field's response): 4.1 min on 16 vCPUs (AMD EPYC).", "Our DFT code, r²SCAN DFPT Γ-point phonons with their ground state (40 atoms, 90 k-points): 15 min on 16 vCPUs (AMD EPYC).", "pydefect, finite-size charge corrections, 19 runs: 2 to 3 s each on 4 vCPUs (AMD EPYC), summing to 43 s.", "Its runs, timed or not, include those on the perfect crystal, and the semilocal search for the defect's structures."]}}